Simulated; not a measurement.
{"formula": "CuCrO2", "space_group": "R-3m", "property": "the elastic constants, and the bulk, shear and Young's moduli, in HSE06+D3", "method": {"name": "small strains in HSE06, starting from the crystal as relaxed in HSE06+D3", "program": "dft", "run_in": "HSE06+D3", "as_run": ["The DFT code strained the relaxed crystal in HSE06+D3. Its stresses aren't corrected for its coarse k-mesh, since r²SCAN may not hold this insulator's state."], "by_quantity": ["bulk modulus: HSE06+D3, Hill's mean"], "in_general": "The crystal is relaxed in HSE06, with D3 dispersion if its ground state is in HSE06+D3 or has layers, chains or molecules, and strained slightly along each independent direction, in its magnetic order. Each cell's atoms are relaxed on a coarse k-mesh, and r²SCAN's change of stress on a fine one corrects for that, except in magnetic, correlated or nearly gapless insulators. The moduli are Hill's means at 0 K. The DFT code relaxes the crystal and each strained cell's atoms, and gives the stresses. Our own scripts combine them and fit the constants."}, "notes": ["The DFT code strained the relaxed crystal in HSE06+D3. Its stresses aren't corrected for its coarse k-mesh, since r²SCAN may not hold this insulator's state."], "caution": "Some of these results are doubtful; see the notes after them.", "values": {"bulk_modulus_in_HSE06+D3_in_GPa": 180, "shear_modulus_in_HSE06+D3_in_GPa": 59, "Young's_modulus_in_HSE06+D3_in_GPa": 160}, "structure": {"cell": {"a": 2.944, "c": 17.017}, "sites": [["Cu", "3a", 0, 0, 0], ["Cr", "3b", 0, 0, 0.5], ["O", "6c", 0, 0, 0.1078]], "relaxed_in": "HSE06+D3", "starting_structure": "a measured one from the Crystallography Open Database"}, "notes_on_the_results": {"notes": ["Elastic constants in GPa (atoms relaxed under strains of about 1%, x along a and y in the plane of a and b, averaged over magnetic domains): C₁₁ = 258, C₁₂ = 83.6, C₁₃ = 134, C₃₃ = 516, C₄₄ = 25.5, C₁₄ = −2.7.", "A polycrystal, by Hill's mean: bulk modulus 180 GPa, shear modulus 59.2 GPa, Young's modulus 160 GPa, Poisson's ratio 0.35. The crystal is so anisotropic that the mean is only a rough guide, since Reuss's and Voigt's bounds put the shear modulus between 45.4 and 72.9 GPa."]}, "run_times": {"this_calculation": ["HSE06+D3 relaxation in a fixed cell for the elastic constants, 9 runs (16 atoms, 36 k-points, spin-polarised): from 3.4 min (3 steps) to 16 min (6 steps) on 16 vCPUs, summing to 68 min."]}}